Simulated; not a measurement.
{"formula": "CaMnOSe", "space_group": "Cmc2_1", "property": "relaxed structure and formation energy", "method": {"name": "r²SCAN", "program": "dft", "known_error": "On compounds other than oxides and halides in our tests, it missed measured formation enthalpies by 0.06 eV per atom and volumes by 1.6% on average. Its competing phases and elements may have used any of our builds. Put on one zero, their energies agreed within 0.13 meV per atom in nine of ten, but about one magnetic run in fifty ended in another state."}, "notes": ["A learned potential took the relaxation's first steps, and DFT finished it. No distortion of lower symmetry was looked for, except any that an order of spins or orbitals brings, so the crystal may be unstable against one.", "The hull is built from a list of measured and predicted phases of these elements, in the same method. Most of those were relaxed by a learned potential and then loosely by DFT, which in a few left the potential's cell as it was.", "In our tests the cohesive energies of 22 transition metals missed by 0.4 eV per atom on average, and a compound carries its elements' errors in proportion.", "Our list of phases has no other structure of this formula, so none was compared.", "Its gap is called direct or indirect in the zone of the magnetic cell, which is twice as large as the crystal's primitive cell and folds its bands.", "r²SCAN can choose the wrong magnetic order, or give one to a crystal that really has none."], "caution": "Some of these results are doubtful; see the notes after them.", "structure": {"cell": {"a": 3.882, "b": 13.528, "c": 5.949}, "sites": [["Ca", "4a", 0, 0.1629, 0], ["Mn", "4a", 0, 0.4504, 0.1204], ["O", "4a", 0, 0.4262, 0.4495], ["Se", "4a", 0, 0.162, 0.4951]], "relaxed_in": "r²SCAN", "before_relaxation": {"source": "a calculated one from the Open Quantum Materials Database", "space_group": "Cmc2_1", "cell": {"a": 3.89, "b": 13.665, "c": 6.033}, "sites": [["Ca", "4a", 0, 0.1657, 0], ["Mn", "4a", 0, 0.4497, 0.1248], ["O", "4a", 0, 0.4228, 0.4582], ["Se", "4a", 0, 0.1628, 0.4898]]}}, "values": {"formation_energy_eV_per_atom": -2.123, "energy_above_hull_meV_per_atom": 0, "cohesive_energy_eV_per_atom": 4.79, "band_gap_eV": 2.46, "gap_is_direct": false, "least_direct_gap_eV": 2.63, "density_g_per_cm3": 4.04, "volume_Å3_per_atom": 19.52, "magnetic_order": "antiferromagnetic", "kind_of_order_is_decided_in_this_method": true, "net_moment_μB_per_formula_unit": 0.0, "dimensions_of_bonding": 3, "is_polar": true, "nearest_neighbours_Å": {"Mn–O": 1.95, "Ca–O": 2.3, "Mn–Se": 2.58}, "neighbours": {"Ca": "2 O at 2.30 Å (115° apart) and 4 Se (1 at 2.95, 1 at 3.00 and 2 at 3.06 Å) [CaO₂Se₄ octahedron, angles 79 to 115°]", "Mn": "2 O at 1.95 and 1.99 Å (131° apart) and 2 Se at 2.58 Å [MnO₂Se₂ tetrahedron, angles 98 to 131°]", "O": "2 Mn at 1.95 and 1.99 Å (112° apart) and 2 Ca at 2.30 Å", "Se": "2 Mn at 2.58 Å (98° apart) and 4 Ca (1 at 2.95, 1 at 3.00 and 2 at 3.06 Å)"}, "shortest_distances_of_other_pairs_Å": {"Mn–Mn": 3.26, "Ca–Mn": 3.35, "Ca–Ca": 3.88}, "lowest_mixture_of_other_formulas": [{"formula": "CaSe", "space_group": "Fm-3m", "share_of_atoms": 0.5, "formation_energy_eV_per_atom": -2.324, "structure_is_from": "the Materials Project"}, {"formula": "MnO", "space_group": "I-4m2", "share_of_atoms": 0.5, "formation_energy_eV_per_atom": -1.911, "structure_is_from": "our own calculations"}], "energy_above_that_mixture_meV_per_atom": -6}, "notes_on_the_results": {"notes": ["Through its 2 O and 4 Se, Ca shares edges with 6 Ca and 3 Mn, and corners with 2 Ca (Ca–Se–Ca 180°) and 6 Mn. Through its 2 O and 2 Se, Mn shares edges with 3 Ca, and corners with 6 Ca and 4 Mn (Mn–O/Se–Mn 98 to 112°).", "The formation energy is relative to fcc Ca, antiferromagnetic δ-Mn (lower in r²SCAN than its usual form), O₂ molecules and trigonal Se.", "The MnO in the mixture lies 37 meV per atom below its usual form, which is in space group Fm-3m (COD 9006658).", "Without a U, the gap in r²SCAN of a compound with moments on an open d shell can be several times too narrow."]}, "run_times": {"relaxation_and_ground_state": ["The learned potential PET-OMat, first guess at the structure, which DFT may not use (8 atoms): 10 s on 4 vCPUs (Intel Xeon).", "r²SCAN single point, 12 runs (spin-polarised): from 11 s (8 atoms, 60 k-points) to 30 s (16 atoms, 40 k-points, light settings) on 4 vCPUs (AMD EPYC), summing to 3.5 min.", "r²SCAN single point, 2 runs (16 atoms, spin-polarised): 11 s (30 k-points, light settings) and 26 s (150 k-points) on 16 vCPUs (AMD EPYC).", "r²SCAN relaxation (8 atoms, 60 k-points, spin-polarised, 6 steps): 45 s on 4 vCPUs (AMD EPYC).", "r²SCAN relaxation (16 atoms, 36 k-points, spin-polarised, 5 steps): 17 s on 16 vCPUs (AMD EPYC).", "r²SCAN single point with band energies, 3 runs (16 atoms, 150 k-points, spin-polarised): from 28 s (bands at 32 k-points) to 66 s (bands at 92 k-points) on 16 vCPUs (AMD EPYC), summing to 2.2 min.", "Together these used 67 vCPU-minutes."]}}